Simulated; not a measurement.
{"formula": "In2Ga3", "space_group": "Fdd2", "property": "optical response and colour of a metal", "method": {"name": "r²SCAN", "program": "dft", "known_error": "In our tests on 21 metals, its reflectance near 633 nm missed the measured one by 4 percentage points in the median, but by 19 to 28 in copper, TiN and AuAl₂, and in an earlier test by 38 in VN."}, "notes": ["The spectrum is that of independent particles, without local fields or spin–orbit coupling. The free electrons' damping isn't calculated, but taken as 0.1 eV. The transitions between bands are smeared by 0.1 eV, and their lifetimes, which would smooth peaks and dips, are left out.", "A reflectance is a flat surface's at normal incidence, and the colour is that of its mirror reflection in daylight. They and ε are means over polarisations. The film is free-standing and has that mean ε, and the sunlight is AM1.5G. The sphere is far smaller than the wavelength, and a value for a range is a mean over photon energy.", "The lowest plasmon is taken as the first energy at which ε₁ rises through zero with an ε₂ under 2, or under 5 if that zero is sharp. The strongest peak of energy loss can lie far higher. Over 8 eV ε₁ often grazes zero, so the plasmon can be many eV wide, and another zero could have counted. Its energy hasn't been tested against measurement."], "caution": "The crystal's structure or ground state is in some doubt; see the notes after the results.", "structure": {"cell": {"a": 8.703, "b": 15.733, "c": 6.363}, "sites": [["In", "16b", 0.0719, 0.2038, 0], ["Ga", "8a", 0, 0, 0.1224], ["Ga", "16b", 0.0154, 0.1148, 0.4342]], "relaxed_in": "r²SCAN", "starting_structure": "a calculated one from the Alexandria database"}, "values": {"unscreened_plasma_energy_of_free_electrons_eV": 6.47, "least_unscreened_plasma_energy_over_polarisations_eV": 5.86, "polarisation_of_plasmon_and_onset": "along a", "lowest_plasmon_eV": 12.36, "interband_onset_eV": null, "reflectance_percent": {"450 nm": 85, "550 nm": 85, "633 nm": 85, "650 nm": 85}, "permittivity_at_633_nm": {"ε1": -41, "ε2": 28}, "interband_ε2": {"0.5 eV": 258, "0.75 eV": 133, "1 eV": 102, "1.25 eV": 68, "1.5 eV": 49, "2 eV": 26, "3 eV": 8.6, "5 eV": 1.7}, "plasmonic_quality_−ε1/ε2_at_633_nm": 1.5, "colour_CIELAB": {"L*": 94, "a*": 0, "b*": 0, "C*": 0}, "sunlight_absorbed_by_an_opaque_piece_percent": 15, "daylight_through_a_10_nm_film_percent": 10, "width_of_hyperbolic_range_eV": 0.0, "absorption_of_a_small_sphere_in_water_um2_per_um3": {"400 to 700 nm": 4.6, "700 to 1350 nm": 1.3}, "mean_interband_ε2_from_800_to_2500_nm": 109}, "ground_state": {"method": "r²SCAN", "program": "dft", "energy_above_hull_meV_per_atom": 74, "magnetic_order": "none"}, "notes_on_the_results": {"notes": ["The free electrons' plasma energy is 6.47 eV (7.4 along a, 5.9 along b and 6.1 along c). The plasmon is given for light polarised along a, where the crystal conducts best. With the transitions between bands, the lowest plasmon lies at 12.36 eV, where that polarisation's ε₁ rises through zero and ε₂, with the free electrons' part, is 0.09.", "For light polarised along a, the ε₂ of the transitions between bands is already over 1 at 0.3 eV, the lowest energy that is looked at, so no onset is given. A clear window, in which it stays under 1 just above the plasmon, is looked for only where the plasmon lies under 5 eV.", "At 633 nm, depending on the polarisation, it reflects 89% along a, 83% along b and 83% along c, a contrast of 6 points.", "The absorption of a small sphere of it in water has no strong, clear peak between 0.5 and 5 eV, but rises to 53 μm² per μm³ by 5 eV. The sphere's plasmon needs ε₁ near −3.5 and a small ε₂.", "The remaining notes are on the crystal's structure and ground state.", "The crystal's relaxation moved far from the starting structure."]}, "run_times": {"this_property": ["r²SCAN single point with independent-particle optics (10 atoms, 297 k-points, 130 bands, k·p interpolation between the k-points): 2.5 min on 4 vCPUs (AMD EPYC)."]}}